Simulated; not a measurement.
{"title": "A matched pair for the selective deposition of TaN: TaCl₅, with SiMe₃(NMe₂) as the inhibitor, on W(110) and on SiO₂", "precursor": "TaCl₅ [tantalum pentachloride]", "inhibitor": "SiMe₃(NMe₂) [(dimethylamino)trimethylsilane]", "co-reactant": "NH₃ [ammonia]", "series": ["Selective deposition: TaCl₅ [tantalum pentachloride], after SiMe₃(NMe₂) [(dimethylamino)trimethylsilane], on two surfaces. The first is each member in turn, and the second is amorphous SiO₂ with 4.1 OH per nm²", "Selective deposition: each precursor, after SiMe₃(NMe₂) [(dimethylamino)trimethylsilane], on two surfaces. The first is bare W(110), and the second is amorphous SiO₂ with 4.1 OH per nm²"], "method": "Plane-wave PAW DFT, on periodic slabs. Learned potentials quenched any glass and proposed the poses and paths, and r²SCAN+rVV10 refined the lowest, so it gives the structures, bond lengths and charges. The other functionals' energies are single points on those structures, with hybrids only where the slab has a gap. A lower pose or path may exist, and only a few sorts of first reaction were searched. On a layer those were up to three sorts at what is left of the surface, and one attack on the inhibitor.", "known_errors": "Such calculations failed our test of whether they predict a measured selectivity. A kinetic rule, which we fixed beforehand, turned their energies into a call of growth on one surface, on the other, or with no selectivity. It was right for 22 of 50 published cases (44%), where always saying “no selectivity” is right for 25. Of the 25 selective cases it got 6 and had 3 backwards, and it called 9 of the other 25 selective. Where all the functionals agreed it was right for 19 of 38. On 24 further cases it got 11, as does that same guess. This tests the slabs, the energies and that rule together, and says nothing of any one energy's accuracy. The simpler comparisons of rates that are given here weren't tested themselves, and neither they nor the methods' agreement should be read as a forecast of whether or where a film grows. Each surface is one small, ideal patch, which is taken to stay as it is. A rate is that of the most reactive site that was found, however scarce, so a face with few such sites can seem as reactive as one with many. Steps, grain boundaries, dirt, later reactions, the precursor's decomposition in the gas and the growth of nuclei are left out, so a ratio of first steps' rates isn't a film's selectivity. This method's transition states missed our check against measurements: r²SCAN+rVV10 put 18 of 19, mostly of small molecules on silicon and metals, lower against the gas than experiments do, and was off by 0.38 eV on average (76% of their mean size, or 3.7 decades in a rate at 250 °C), and rev-vdW-DF2 by 0.30 eV (59%). A second check judged r²SCAN+rVV10's mean errors by pass marks that we fixed beforehand. Its measurements are mostly of small molecules, and its desorptions mostly of weakly bound ones, near 200 K. The 55 free-energy barriers to desorption from metals were 22% off, mostly too high, which passes, but is no better than guessing one value for all (rev-vdW-DF2 was 30% off, mostly too low, and misses). Without Au and Ag r²SCAN+rVV10's error is 32%, which would miss. The 31 on bare oxides and graphite were 18% off, which passes (rev-vdW-DF2 was 29% off, and misses). The 20 prefactors of desorption were 1.5 decades off, mostly too high, which only just passes, but is no better than guessing one value for all. The 16 free-energy barriers to a first reaction on metals were 26% off, mostly too low, which misses (rev-vdW-DF2 was 26% off, mostly too low, and misses). The 14 free-energy barriers to a layer's decomposition on metals were 51% off, mostly too high, which misses, and is no better than guessing one value for all (rev-vdW-DF2 was 50% off, and misses). The worst was four times too high, in a perfect layer that left its fragments no free site, and 3 more layers gave no value. The 10 chances that a precursor reacts at a collision were 4.2 decades off, too high in 8, which misses, and is no better than guessing one value for all (rev-vdW-DF2 was 4.0 decades off, too high in 8, and misses). About half of those references are our estimates from the dose that saturates a face, whereas the calculation is for its best site. The 12 chances that H₂ or CH₄ reacts at a collision with a metal were 1.6 decades off, too high in 12, which passes (rev-vdW-DF2 was 1.0 decades off, too high in 10, and passes). The 43 full layers' densities were 27% off, which misses. On metals the outcome was right for 42 of 43 molecules that react on heating, and 18 of 27 that leave whole, which misses. Another 5 of its slowest cases hadn't ended. No rate was checked for a precursor of Mo, Ru or Hf, on a native oxide, or for any precursor on a layer. The SiO₂ slab isn't in its lowest form. The values here count from the slab as it was prepared, unless they say otherwise.", "definitions": "Energies are electronic ones, in eV, with no zero-point term. A binding energy, a top and a reaction energy count from the surface and the molecule apart, and are negative where they lie lower. A reaction's top is its highest saddle, or what stands in for one, and its products may lie higher still. Its barrier is that top above the whole molecule's bound state, as it's given. No barrier was searched between that state and the gas or a path's start, so the desorption barrier is taken as the binding's size. A reaction's values are those of the site where its path was followed, and its product may lie lower at another. A table of the fastest reaction's rates takes each method's own fastest at each temperature. But on a layer each reaction's way in from the gas was followed too, and gives the top where it's the harder step. A layer's loss counts from the intact layer, with any co-reactant apart. It's that of one of the better-held molecules, so a weaker one may go sooner, and the last ones later. A method that has no value for it is given r²SCAN+rVV10's in the fates. Those and the uptakes are a freshly dosed layer's, before any co-reactant. A star marks what is bound to the surface, and ·H a molecule or ligand that has taken up a hydrogen.", "rates": {"about": "Rates are by transition-state theory, from each named method's energies on r²SCAN+rVV10's structures, with a value for each temperature. The spread is the range of the methods' logarithms. rev-vdW-DF2 and optB88-vdW are close kin, so their agreement shows little. Gases are ideal, with their translation, rigid rotation, symmetry number and spin. Calculated vibrations are r²SCAN+rVV10's harmonic ones, of the whole molecule and of the surface's light atoms that it engages. A small imaginary one counts as real, and any under 50 cm⁻¹ is raised to that. Vibrations from the clean face are r²SCAN+rVV10's harmonic ones for the same sort of state without the inhibitor, so they leave out any entropy that crowding takes. Estimated vibrations come from a rule of ours, which turns a gas's rigid motions into soft vibrations and is fitted to calculated ones, so their prefactors are only typical ones. On 919 calculated states, most of them outside that fit, it misses the free energy's thermal part by 12% on average (about 13-fold in a rate at 280 °C), and by far more with bulky ligands, so it's shifted to match a like calculated state where there is one. Every site is taken to cover 0.2 nm², to match the calculated one, to ignore its neighbours and to trap each molecule that strikes it while it's empty. Desorption follows from that by detailed balance. “At once” marks a constant over kT/h, about 10¹³ s⁻¹, where this theory fails and no spread is given. A reaction's rate is how fast an unreacted site is converted for good, if that were its only reaction. A product can fall back until its by-product leaves, or until a further step uses it up, which is assumed to take a second. Only the time that a site spends unreacted is counted, unless a reaction's note says otherwise, so a rate can exceed that step's. A reaction with no barrier, whose product lies below the bound molecule, is taken straight from the gas, with no wait as that molecule, so its rate is an upper limit. A layer's group that leaves as a molecule counts as lost only once it's in the gas. An H atom that splits off an arriving molecule on a metal is assumed not to return. The rate includes the wait for a molecule, so it can't exceed the collisions, and methods that all reach that limit may still differ on the barrier. Tunnelling, other conformers and a weakly bound molecule's free gliding are left out, so the spread isn't the whole error. These are single steps on an ideal face, and not rates of growth.", "celsius": [250, 400, 550], "pressures_Pa": {"precursor": 10, "inhibitor": 100, "co-reactant": 100}}, "surfaces": {"W(110)": {"is": "bare W(110)", "work_function_eV": {"r²SCAN+rVV10": 4.99}}, "SiO₂": {"is": "amorphous SiO₂ with 4.1 OH per nm²", "note": "This is one patch of 1.5 nm² of one glass, whose sites differ from each other and from other patches'. It has strained small rings, and hollows about 5 Å deep.", "slab's_band_edges_from_the_vacuum_eV": {"r²SCAN+rVV10": {"highest_filled": -8.15, "lowest_empty": -1.93}, "HSE06-D3(BJ)": {"highest_filled": -9.09, "lowest_empty": -1.75}}}}, "precursor_on_the_clean_surfaces": {"W(110)": {"cell": "1.13 nm², 64 atoms before the gas, 3×3 k-points and 510 eV", "whole_molecule": {"held_by": "4 bonds between its Ta and the face's W and 6 bonds between its Cl and the face's W", "shortest_distances_Å": {"its Ta to the face's W": 2.77, "its Cl to the face's W": 2.46}, "its_most_stretched_bond": "Ta–Cl, by 11%", "bader_charge_of_the_bound_molecule_e": -1.32, "binding_energy_eV": {"r²SCAN+rVV10": -4.57, "rev-vdW-DF2": -4.07, "optB88-vdW": -3.92, "spread": "0.65 eV (14%)"}, "vibrations": "calculated", "desorption": {"log10_prefactor_per_second_at_400_C": 17.3, "log10_rate_constant_per_second": {"r²SCAN+rVV10": [-25.4, -15.8, -9.8], "rev-vdW-DF2": [-20.6, -12.1, -6.8], "optB88-vdW": [-19.2, -11.0, -5.9], "spread": [6.2, 4.8, 3.9]}}}, "fastest_reaction_by_r²SCAN+rVV10_at_400_C": {"equation": "TaCl₅ → TaCl₄* + Cl* (one of its paths)", "doubts": ["Some of these results are doubtful; see the notes after them."], "sort": "a reaction in which its Ta–Cl bond parts", "bader_charge_of_the_gas's_atoms_at_its_end_e": -1.48, "vibrations": "calculated", "notes_on_the_results": {"doubts": ["No barrier was found on the path to its product, so its rate is an upper limit.", "Its reaction energy is that of a lower form of the product, to which no way was calculated."]}}, "other_reactions": [{"equation": "TaCl₅ → TaCl₄* + Cl* (one of its paths)", "doubts": ["Some of these results are doubtful; see the notes after them."], "notes_on_the_results": {"doubts": ["At 400 °C its product mostly falls back.", "Another proposed path, which might be lower, came to nothing in DFT."]}}]}, "SiO₂": {"cell": "1.45 nm², 101 atoms before the gas, 1×1 k-points and 540 eV", "whole_molecule": {"held_by": "1 bond between its Ta and the face's O and 1 hydrogen bond between its Cl and the face's H", "shortest_distances_Å": {"its Ta to the face's O": 2.24, "its Cl to the face's H": 2.37}, "its_most_stretched_bond": "Ta–Cl, by 4%", "bader_charge_of_the_bound_molecule_e": -0.05, "binding_energy_eV": {"r²SCAN+rVV10": -1.22, "rev-vdW-DF2": -1.0, "optB88-vdW": -1.18, "HSE06-D3(BJ)": -1.23, "ωB97M-V": -1.25, "spread": "0.25 eV (20%)"}, "vibrations": "calculated", "desorption": {"log10_prefactor_per_second_at_400_C": 17.4, "log10_rate_constant_per_second": {"r²SCAN+rVV10": [6.8, 9.2, 10.6], "rev-vdW-DF2": [8.9, 10.8, 12.0], "optB88-vdW": [7.2, 9.5, 10.9], "HSE06-D3(BJ)": [6.7, 9.1, 10.6], "ωB97M-V": [6.5, 9.0, 10.5], "spread": [2.4, 1.8, 1.5]}}}, "fastest_reaction_by_r²SCAN+rVV10_at_400_C": {"equation": "O–H* + TaCl₅ → O–TaCl₄* + HCl", "doubts": ["Some of these results are doubtful; see the notes after them."], "sort": "exchange of its Cl with the face's O–H", "lengths_at_its_top_Å": {"O–H, parting": 2.29, "H–Cl, forming": 1.29, "Ta–O, forming": 1.92}, "reaction_energy_with_the_by_product_in_the_gas_eV": {"r²SCAN+rVV10": -0.92, "rev-vdW-DF2": -0.73, "optB88-vdW": -0.89, "HSE06-D3(BJ)": -0.94, "ωB97M-V": -1.03, "spread": "0.30 eV (33%)"}, "desorption_barrier_of_the_by_product_eV": {"r²SCAN+rVV10": 0.22, "rev-vdW-DF2": 0.19, "optB88-vdW": 0.23, "HSE06-D3(BJ)": 0.23, "ωB97M-V": 0.19, "spread": "0.04 eV (18%)"}, "vibrations": "calculated", "log10_prefactor_per_second_at_400_C": 15.1, "notes_on_the_results": {"doubts": ["Another proposed path, which might be lower, came to nothing in DFT.", "Its saddle is very loose, or another motion's."]}}}}, "inhibitor_on_the_clean_surfaces": {"W(110)": {"cell": "1.13 nm², 64 atoms before the gas, 3×3 k-points and 510 eV", "whole_molecule": {"held_by": "1 bond between its N and the face's W", "shortest_distances_Å": {"its N to the face's W": 2.41}, "its_most_stretched_bond": "Si–N, by 6%", "bader_charge_of_the_bound_molecule_e": -0.08, "binding_energy_eV": {"r²SCAN+rVV10": -1.38, "rev-vdW-DF2": -1.11, "optB88-vdW": -1.14, "spread": "0.27 eV (20%)"}, "vibrations": "calculated", "desorption": {"log10_prefactor_per_second_at_400_C": 18.8, "log10_rate_constant_per_second": {"r²SCAN+rVV10": [6.2, 9.0, 10.8], "rev-vdW-DF2": [8.8, 11.1, 12.5], "optB88-vdW": [8.6, 10.9, 12.3], "spread": [2.6, 2.1, 1.7]}}}, "fastest_reaction_by_r²SCAN+rVV10_at_400_C": {"equation": "SiMe₃(NMe₂) → C₅H₁₄NSi* + H*, by C–H scission", "doubts": ["Some of these results are doubtful; see the notes after them."], "sort": "scission of one of its C–H bonds", "lengths_at_its_top_Å": {"C–H, parting": 1.39}, "bader_charge_of_the_gas's_atoms_at_its_end_e": -1.13, "reaction_energy_eV": {"r²SCAN+rVV10": -2.61, "rev-vdW-DF2": -2.16, "optB88-vdW": -2.03, "spread": "0.58 eV (22%)"}, "vibrations": "calculated", "log10_prefactor_per_second_at_400_C": 12.1, "notes_on_the_results": {"doubts": ["By r²SCAN+rVV10 at 400 °C its H could return within a second, so its rate holds only if that H is carried off.", "Its reaction energy is that of a lower form of the product, to which no way was calculated."]}}, "other_reactions": [{"equation": "SiMe₃(NMe₂) → SiMe₃* + NMe₂*", "doubts": ["Some of these results are doubtful; see the notes after them."], "r²SCAN+rVV10": {"reaction_energy_eV": -2.57}, "notes_on_the_results": {"doubts": ["No path was found.", "On its path the molecule comes near its periodic image, so the values include that contact."]}}]}, "SiO₂": {"cell": "1.45 nm², 101 atoms before the gas, 1×1 k-points and 540 eV", "whole_molecule": {"held_by": "1 hydrogen bond between its N and the face's H", "shortest_distances_Å": {"its N to the face's H": 1.61}, "its_most_stretched_bond": "Si–N, by 3%", "bader_charge_of_the_bound_molecule_e": 0.12, "binding_energy_eV": {"r²SCAN+rVV10": -1.08, "rev-vdW-DF2": -1.06, "optB88-vdW": -1.3, "HSE06-D3(BJ)": -1.18, "ωB97M-V": -1.06, "spread": "0.24 eV (22%)"}, "vibrations": "calculated", "desorption": {"log10_prefactor_per_second_at_400_C": 18.2, "log10_rate_constant_per_second": {"r²SCAN+rVV10": [8.8, 10.9, 12.2], "rev-vdW-DF2": [9.0, 11.1, 12.4], "optB88-vdW": [6.7, 9.3, 10.9], "HSE06-D3(BJ)": [7.9, 10.2, 11.7], "ωB97M-V": [9.1, 11.1, 12.4], "spread": [2.4, 1.8, 1.5]}}}, "fastest_reaction_by_r²SCAN+rVV10_at_400_C": {"equation": "O–H* + SiMe₃(NMe₂) → O–SiMe₃* + HNMe₂", "doubts": ["Some of these results are doubtful; see the notes after them."], "sort": "exchange of its NMe₂ with the face's O–H", "lengths_at_its_top_Å": {"O–H, parting": 2.16, "H–N, forming": 1.02, "Si–O, forming": 1.93}, "reaction_energy_with_the_by_product_in_the_gas_eV": {"r²SCAN+rVV10": -0.99, "rev-vdW-DF2": -0.92, "optB88-vdW": -1.02, "HSE06-D3(BJ)": -1.01, "ωB97M-V": -1.0, "spread": "0.10 eV (10%)"}, "desorption_barrier_of_the_by_product_eV": {"r²SCAN+rVV10": 0.51, "rev-vdW-DF2": 0.47, "optB88-vdW": 0.66, "HSE06-D3(BJ)": 0.54, "ωB97M-V": 0.54, "spread": "0.19 eV (37%)"}, "vibrations": "calculated", "log10_prefactor_per_second_at_400_C": 12.1, "notes_on_the_results": {"doubts": ["An approximate top stands in for its transition state, so its rate is rough.", "Its top is a saddle that a separate search of ours found, and wasn't converged again here."]}}}}, "inhibitor_layers": {"W(110)": {"form": "a layer of SiC₅H₁₄N from SiMe₃(NMe₂), held by C–W and N–W bonds (SiMe₃(NMe₂) → SiC₅H₁₄N* + ½ H₂)", "molecules_in_the_cell": 3, "molecules_per_nm2": 2.0, "height_Å": 5.4, "bonds_to_the_face": {"Si–W": {"for_each_molecule": 0.3, "mean_Å": 3.18}, "C–W": {"for_each_molecule": 2.3, "mean_Å": 2.36}, "N–W": {"for_each_molecule": 1.0, "mean_Å": 2.4}}, "share_of_the_face_hidden_from_above": 0.84, "widest_opening_from_above_Å": 1.4, "widest_opening_with_one_missing_Å": 7.0, "energy_of_adding_the_first_eV": {"r²SCAN+rVV10": -1.63, "rev-vdW-DF2": -1.39, "optB88-vdW": -1.34, "spread": "0.29 eV (18%)"}, "loss_by_heat": {"equation": "C₅H₁₄NSi* → CH₂* + C₄H₁₂NSi*", "doubts": ["Only the scission of one of each molecule's Si–C bonds was searched. Its other bonds may part far sooner.", "Some of these results are doubtful; see the notes after them."], "reaction_energy_eV": {"r²SCAN+rVV10": -0.3, "rev-vdW-DF2": -0.24, "optB88-vdW": -0.12, "spread": "0.18 eV (60%)"}, "vibrations": "calculated and estimated", "log10_rate_of_crossing_its_top_per_molecule_per_second": {"r²SCAN+rVV10": [11.0, 11.4, 11.6], "rev-vdW-DF2": [10.9, 11.2, 11.5], "optB88-vdW": [10.2, 10.7, 11.1], "spread": [0.8, 0.7, 0.5]}, "notes_on_the_results": {"doubts": ["By r²SCAN+rVV10 at 400 °C its product mostly falls back, so its rate of crossing is an upper limit on its decomposing by this path.", "In C₅H₁₄NSi* → CH₂* + C₄H₁₂NSi* nothing was followed to the gas. Its products lie where the path ended, which may be far above their lowest places. So the molecule may decompose nearly as fast as it crosses that top."]}}, "loss_by_NH₃": {"equation": "C₅H₁₄NSi* + NH₃ → SiMe₃(NMe₂) + NH₂*", "doubts": ["Some of these results are doubtful; see the notes after them."], "reaction_energy_with_the_by_product_in_the_gas_eV": {"r²SCAN+rVV10": 0.1, "rev-vdW-DF2": 0.0, "optB88-vdW": 0.05, "spread": "0.10 eV (100%)"}, "vibrations": "calculated", "log10_rate_per_molecule_per_second": {"r²SCAN+rVV10": [-5.1, -3.6, -2.7], "rev-vdW-DF2": [-5.9, -4.3, -3.2], "optB88-vdW": [-6.3, -4.6, -3.5], "spread": [1.2, 1.0, 0.8]}, "notes_on_the_results": {"doubts": ["This is of NH₃'s binding. The face has rearranged under the bound molecule, in that 1 of its W–N bonds parted. The binding includes that, and no barrier to it was searched for.", "The layer is crowded, in that its weakest molecule gains 0.3 eV less than a lone one in r²SCAN+rVV10. Any one molecule's loss can relieve that, so a fast loss may only thin the layer."]}}}, "SiO₂": {"form": "a layer of SiC₃H₉ from SiMe₃(NMe₂), held by Si–O bonds, in place of some of the face's H (SiMe₃(NMe₂) + H* → SiC₃H₉* + C₂H₇N)", "molecules_in_the_cell": 4, "molecules_per_nm2": 2.8, "height_Å": 3.1, "bonds_to_the_face": {"Si–O": {"for_each_molecule": 1.0, "mean_Å": 1.67}}, "share_of_the_face_hidden_from_above": 0.79, "widest_opening_from_above_Å": 3.2, "widest_opening_with_one_missing_Å": 5.1, "face's_protons_left_in_the_cell": {"O–H": 2}, "energy_of_adding_the_first_eV": {"r²SCAN+rVV10": -1.06, "rev-vdW-DF2": -0.97, "optB88-vdW": -1.11, "HSE06-D3(BJ)": -1.12, "ωB97M-V": -1.06, "spread": "0.15 eV (14%)"}, "loss_by_heat": {"equation": "C₃H₉OSi* + H* → C₃H₁₀OSi", "doubts": ["Some of these results are doubtful; see the notes after them."], "reaction_energy_with_the_by_product_in_the_gas_eV": {"r²SCAN+rVV10": 2.16, "rev-vdW-DF2": 1.95, "optB88-vdW": 2.21, "HSE06-D3(BJ)": 2.31, "ωB97M-V": 2.17, "spread": "0.36 eV (17%)"}, "vibrations": "calculated and estimated", "log10_rate_per_molecule_per_second": {"r²SCAN+rVV10": [-1.4, 2.0, 4.1], "rev-vdW-DF2": [-0.4, 2.7, 4.7], "optB88-vdW": [-1.5, 2.2, 4.3], "HSE06-D3(BJ)": [-2.5, 1.3, 3.5], "ωB97M-V": [-1.7, 1.8, 3.9], "spread": [2.1, 1.4, 1.2]}, "notes_on_the_results": {"doubts": ["Its top has no imaginary vibration among the atoms that were moved, so it's very flat, or needs more of the face to move.", "A path with a saddle 0.28 eV lower was passed over, for its poorer product or its other stages.", "The step C₃H₉OSi* + H* → C₃H₁₀OSi uses up a cell's 2 remaining acidic H, so by itself it can take at most 2 of its 4 molecules, and only thins the layer.", "The layer is crowded, in that its weakest molecule gains 0.4 eV less than a lone one in r²SCAN+rVV10. Any one molecule's loss can relieve that, so a fast loss may only thin the layer."]}}, "loss_by_NH₃": {"equation": "C₃H₉Si* + NH₃ → C₃H₁₁NSi + H*", "doubts": ["Some of these results are doubtful; see the notes after them."], "reaction_energy_with_the_by_product_in_the_gas_eV": {"rev-vdW-DF2": 1.04, "optB88-vdW": 1.29, "HSE06-D3(BJ)": 1.15, "ωB97M-V": 1.1}, "vibrations": "calculated", "log10_rate_per_molecule_per_second": {"optB88-vdW": [-8.4, -6.3, -4.9], "HSE06-D3(BJ)": [-8.9, -6.7, -5.2], "ωB97M-V": [-8.9, -6.6, -5.2]}, "notes_on_the_results": {"doubts": ["The layer is crowded, in that its weakest molecule gains 0.4 eV less than a lone one in r²SCAN+rVV10. Any one molecule's loss can relieve that, so a fast loss may only thin the layer."]}}}}, "precursor_on_a_full_layer": {"W(110)": {"note": "These take the layer as given, though r²SCAN+rVV10 doesn't show it to stay at 250 or 400 or 550 °C.", "cell": "1.48 nm², with 147 atoms in the slab and its layer, 2×2 k-points and a cutoff of 510 eV", "whole_molecule": {"held_by": "bonding of its Cl to the face's W", "shortest_distances_Å": {"its Cl to the face's W": 2.57}, "height_of_its_Ta_above_the_undisturbed_layer's_highest_heavy_atom_Å": 0.0, "bader_charge_of_the_bound_molecule_e": -0.87, "binding_energy_eV": {"r²SCAN+rVV10": -0.92, "rev-vdW-DF2": -0.59, "optB88-vdW": -0.83, "spread": "0.33 eV (36%)"}, "vibrations": "estimated", "desorption": {"log10_prefactor_per_second_at_400_C": 17.8, "log10_rate_constant_per_second": {"r²SCAN+rVV10": [10.3, 12.0, 13.1], "rev-vdW-DF2": ["at once", "at once", "at once"], "optB88-vdW": [11.2, 12.7, "at once"]}}}, "other_reactions": [{"equation": "[C₅H₁₄NSi]* + TaCl₅ → Cl* + [C₅H₁₄NSi]TaCl₄*, where the inhibitor's group is in square brackets", "doubts": ["Some of these results are doubtful; see the notes after them."], "r²SCAN+rVV10": {"reaction_energy_eV": -2.01}, "notes_on_the_results": {"doubts": ["Its saddle wasn't followed down to the reactants and the products.", "Other bonds changed too, or an inhibitor was pushed up, and the energies include that.", "The single point of the reaction's top lies 0.12 eV below the run that made its structure, so the two are probably in different electronic states."]}}], "notes_on_the_results": {"doubts": ["The whole precursor binds more strongly once it has entered between the inhibitors, which is listed as a reaction."]}}, "SiO₂": {"note": "These take the layer as given, though r²SCAN+rVV10 doesn't show it to stay at 400 or 550 °C.", "cell": "1.45 nm², with 149 atoms in the slab and its layer, 1×1 k-points and a cutoff of 540 eV", "whole_molecule": {"held_by": "no bond or hydrogen bond, going by distances", "shortest_distances_Å": {"its Cl to an inhibitor's H": 2.88}, "height_of_its_Ta_above_the_undisturbed_layer's_highest_heavy_atom_Å": 1.4, "bader_charge_of_the_bound_molecule_e": 0.0, "binding_energy_eV": {"r²SCAN+rVV10": -0.53, "rev-vdW-DF2": -0.48, "optB88-vdW": -0.73, "HSE06-D3(BJ)": -0.69, "ωB97M-V": -0.62, "spread": "0.25 eV (47%)"}, "vibrations": "estimated", "desorption": {"log10_rate_constant_per_second": {"r²SCAN+rVV10": [13.0, "at once", "at once"], "rev-vdW-DF2": ["at once", "at once", "at once"], "optB88-vdW": [11.0, 12.3, 13.1], "HSE06-D3(BJ)": [11.4, 12.6, "at once"], "ωB97M-V": [12.1, 13.1, "at once"]}}}, "fastest_reaction_by_r²SCAN+rVV10_at_400_C": {"equation": "O–[C₃H₉Si]* + TaCl₅ → O–TaCl₄* + [C₃H₉Si]Cl, where the inhibitor's group is in square brackets", "doubts": ["Some of these results are doubtful; see the notes after them."], "sort": "an attack across the Si–O bond that anchors the inhibitor", "lengths_at_its_top_Å": {"Si–O, parting": 2.98, "Si–Cl, forming": 3.4, "Ta–O, forming": 2.0}, "reaction_energy_with_the_by_product_in_the_gas_eV": {"r²SCAN+rVV10": -0.59, "optB88-vdW": -0.43, "HSE06-D3(BJ)": -0.63, "ωB97M-V": -0.67}, "desorption_barrier_of_the_by_product_eV": "The products lie under 0.1 eV higher apart than where the path ended, which may be a strained state.", "vibrations": "estimated", "notes_on_the_results": {"doubts": ["Its saddle wasn't followed down to the reactants and the products."]}}, "other_reactions": [{"equation": "O–H* + TaCl₅ → O–TaCl₄* + HCl", "r²SCAN+rVV10": {"reaction_energy_with_the_by_product_in_the_gas_eV": 0.58}}]}}, "precursor_on_a_layer_with_one_molecule_missing": {"W(110)": {"note": "These take the layer as given, though r²SCAN+rVV10 doesn't show it to stay at 250 or 400 or 550 °C.", "cell": "1.48 nm², with 126 atoms in the slab and its layer, 2×2 k-points and a cutoff of 510 eV", "not_searched": ["No further reaction was searched, since in the learned potential the precursor reacts freely with the face itself."], "whole_molecule": {"held_by": "bonding of its Ta to the face's W and bonding of its Cl to the face's W", "shortest_distances_Å": {"its Cl to the face's W": 2.48, "its Ta to the face's W": 2.69}, "height_of_its_Ta_above_the_undisturbed_layer's_highest_heavy_atom_Å": -2.6, "bader_charge_of_the_bound_molecule_e": -1.55, "binding_energy_eV": {"r²SCAN+rVV10": -5.15, "rev-vdW-DF2": -4.65, "optB88-vdW": -4.62, "spread": "0.53 eV (10%)"}, "vibrations": "estimated", "desorption": {"log10_prefactor_per_second_at_400_C": 17.8, "log10_rate_constant_per_second": {"r²SCAN+rVV10": [-30.5, -19.7, -12.9], "rev-vdW-DF2": [-25.7, -15.9, -9.8], "optB88-vdW": [-25.3, -15.7, -9.6], "spread": [5.2, 4.0, 3.3]}}}, "fastest_reaction_by_r²SCAN+rVV10_at_400_C": {"equation": "TaCl₅ → TaCl₄* + Cl*", "doubts": ["Some of these results are doubtful; see the notes after them."], "sort": "a reaction in which its Ta–Cl bond parts", "lengths_at_its_top_Å": {"Ta–Cl, parting": 3.1}, "reaction_energy_eV": {"r²SCAN+rVV10": -5.48, "rev-vdW-DF2": -4.91, "optB88-vdW": -4.92, "spread": "0.57 eV (10%)"}, "vibrations": "from the clean face and estimated", "log10_prefactor_per_second_at_400_C": 13.2, "notes_on_the_results": {"doubts": ["By r²SCAN+rVV10 at 400 °C its product mostly falls back, so its rate rests on the assumed further step, and would be higher if that is quicker, as when its parts move apart on the metal or one of them desorbs."]}}}, "SiO₂": {"note": "These take the layer as given, though r²SCAN+rVV10 doesn't show it to stay at 400 or 550 °C.", "cell": "1.45 nm², with 137 atoms in the slab and its layer, 1×1 k-points and a cutoff of 540 eV", "whole_molecule": {"held_by": "bonding of its Ta to the face's O and hydrogen bonding of its Cl to the face's H", "shortest_distances_Å": {"its Cl to the face's H": 2.54, "its Ta to the face's O": 2.23}, "height_of_its_Ta_above_the_undisturbed_layer's_highest_heavy_atom_Å": -0.4, "bader_charge_of_the_bound_molecule_e": -0.07, "binding_energy_eV": {"r²SCAN+rVV10": -0.85, "rev-vdW-DF2": -0.63, "optB88-vdW": -0.92, "HSE06-D3(BJ)": -0.94, "ωB97M-V": -0.97, "spread": "0.34 eV (40%)"}, "vibrations": "estimated", "desorption": {"log10_prefactor_per_second_at_400_C": 17.6, "log10_rate_constant_per_second": {"r²SCAN+rVV10": [9.4, 11.2, 12.4], "rev-vdW-DF2": [11.5, 12.9, "at once"], "optB88-vdW": [8.7, 10.7, 12.0], "HSE06-D3(BJ)": [8.5, 10.6, 11.8], "ωB97M-V": [8.2, 10.3, 11.6], "spread": [3.3, 2.6, null]}}}, "fastest_reaction_by_r²SCAN+rVV10_at_400_C": {"equation": "O–H* + TaCl₅ → O–TaCl₄* + HCl", "sort": "exchange of its Cl with the face's O–H", "lengths_at_its_top_Å": {"O–H, parting": 1.35, "H–Cl, forming": 1.48, "Ta–O, forming": 2.03}, "reaction_energy_with_the_by_product_in_the_gas_eV": {"r²SCAN+rVV10": -0.05, "rev-vdW-DF2": 0.04, "optB88-vdW": -0.19, "HSE06-D3(BJ)": -0.21, "ωB97M-V": -0.21, "spread": "0.25 eV"}, "desorption_barrier_of_the_by_product_eV": {"r²SCAN+rVV10": 0.47, "rev-vdW-DF2": 0.34, "optB88-vdW": 0.4, "HSE06-D3(BJ)": 0.37, "ωB97M-V": 0.37, "spread": "0.13 eV (28%)"}, "vibrations": "calculated and from the clean face and estimated", "log10_prefactor_per_second_at_400_C": 13.2}, "other_reactions": [{"equation": "O–[C₃H₉Si]* + TaCl₅ → O–TaCl₄* + [C₃H₉Si]Cl, where the inhibitor's group is in square brackets", "r²SCAN+rVV10": {"reaction_energy_with_the_by_product_in_the_gas_eV": -0.48}}]}}, "comparison": {"about": "These are calculated steps on ideal slabs, and no forecast of whether or where a film grows, even where the methods agree. A rule that we built on such steps called 22 of 50 published cases of selective deposition rightly (44%), where always saying “no selectivity” gets 25. What follows comes from the same states as the rates above. The precursor's uptake is how often an empty site gains it for at least a second. Where the bound molecule stays that long, every collision is assumed to count, less any that a calculated saddle before that state turns back. Otherwise it's the collisions times the chance of its likeliest reaction that leaves its central atom there. It has a range where a product can fall back or carry that atom off, or where the whole molecule, if it ignored its neighbours, would fill most sites but leaves within a second, as the further step that uses that state up takes a second or no time. Where r²SCAN+rVV10 has a by-product leave within that second, its calculated exit is the further step, and gives no range. By our own criterion the inhibitor stays where a lone molecule takes the layer's form within 100 s at 100 Pa, and then can't return to the gas within a second. A form that loses an H to a metal, or an acidic one to a bare metallic nitride's N or a metal's adsorbed O (whose hop to the metal is assumed), stays instead unless it's over 0.2 eV uphill in free energy, with that H adsorbed or gone as H₂ at 0.1 Pa, and always where we lack the H's energy. The layer is then taken to be complete, unless heat removes one of its molecules, or takes one over the top of a scission on a metal (other than a β hydrogen's), within a second, which may only thin it, and the precursor then has no rate. Nor has it where a form that wouldn't last crosses such a top, or loses one of two fragments other than H, sooner than it returns to the gas. Otherwise, where no form stays the surface is taken to be clean, though a few molecules may still break there, and where only another form does, whose layer wasn't calculated, the precursor has no rate. A layer is full by our own cut-off on what a further molecule gains, and a missing molecule's site is as it was before the inhibitor came. Further bonds, cross-links and reactions of a molecule's leftover ligands are left out, and only a few sorts of loss were searched. A form that has given off a by-product is assumed not to return, though on a hydroxylated oxide it might, by taking a neighbouring OH's proton.", "the_inhibitor's_fate": {"W(110)": {"note": "These leave out a possible way of decomposing, which wasn't searched.", "r²SCAN+rVV10": ["thins or decomposes", "thins or decomposes", "thins or decomposes"], "rev-vdW-DF2": ["thins or decomposes", "thins or decomposes", "thins or decomposes"], "optB88-vdW": ["thins or decomposes", "thins or decomposes", "thins or decomposes"]}, "SiO₂": {"r²SCAN+rVV10": ["stays", "is thinned by heat", "is thinned by heat"], "rev-vdW-DF2": ["stays", "is thinned by heat", "is thinned by heat"], "optB88-vdW": ["stays", "is thinned by heat", "is thinned by heat"], "HSE06-D3(BJ)": ["stays", "is thinned by heat", "is thinned by heat"], "ωB97M-V": ["stays", "is thinned by heat", "is thinned by heat"]}}, "log10_of_the_precursor's_uptake_on_W(110)_over_that_on_SiO₂": {"without the inhibitor": {"r²SCAN+rVV10": [0.0, 0.2, 0.4], "rev-vdW-DF2": [0.4, 0.8, 1.0], "optB88-vdW": [0.0, 0.1, 0.2], "spread": [0.4, 0.7, 0.8]}}, "at_400_C": {"the inhibitor": "By r²SCAN+rVV10, on W(110) the inhibitor thins or decomposes, and on SiO₂ it is thinned by heat. On W(110) the layer's form lasts only if the H that it loses is carried off. On W(110) heat breaks up a better-held molecule of the layer in very roughly 10^-11 s (C₅H₁₄NSi* → CH₂* + C₄H₁₂NSi*, -0.3 eV), though its fragments may rejoin. What that leaves can differ from the calculated gap. On SiO₂ the inhibitor's own barrier is rough, as its top is no saddle. On SiO₂ heat removes a better-held molecule of the layer in very roughly 10^-2 s (C₃H₉OSi* + H* → C₃H₁₀OSi, +2.2 eV), but that uses up the acidic H, and so only thins it. What that leaves can differ from the calculated gap.", "without the inhibitor": "By r²SCAN+rVV10, on W(110) the precursor binds by 4.6 eV and stays, and is assumed to be taken up at every collision, which is an upper limit, as any barrier on its way in is left out. On SiO₂ the precursor is taken up by reacting (O–H* + TaCl₅ → O–TaCl₄* + HCl), at about 10^4 s⁻¹. Its calculated uptake is within tenfold on the two by all 3 methods. It's over 1 s⁻¹ on both by all 3 methods."}}, "run_times": {"about": "Measured hours of all the calculations that this pair draws on, most of which other records share. A card is a GPU.", "programs": ["dft", "dft", "PET-MAD-S 1.6.0", "simple-dftd3 1.7"], "r²SCAN+rVV10": {"core_hours": 1346.34}, "rev-vdW-DF2": {"core_hours": 121.31}, "optB88-vdW": {"core_hours": 159.33}, "HSE06-D3(BJ)": {"core_hours": 23.49, "card_hours": 0.13}, "ωB97M-V": {"core_hours": 107.94, "card_hours": 0.23}, "searches, and other runs": {"core_hours": 500.34, "card_hours": 0.2}}}